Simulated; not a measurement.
{"material": "amorphous SiO₂", "defect": "Cd in place of Si", "method": "These results are calculated by density functional theory, in the hybrid HSE06 unless a key names another functional. The film is modelled by 6 periodic cells, with no surface, which were chosen from 12 for a low energy, a wide gap and few dangling bonds. First the learned potential PET-MAD-S 1.6 quenched them from the melt at about 80 K/ps, with springs to keep hot anions from pairing. r²SCAN then aged each by keeping whichever of over 100 local disturbances lowered it, and r²SCAN+rVV10 relaxed it to zero stress. Plain r²SCAN then relaxed its atoms once more. Each site is a random Si atom of a cell. The film only relaxes about the defect, and isn't melted or annealed with it, so an impurity that was there during growth may be bonded otherwise. Our plane-wave PAW DFT code relaxed each charge at fixed volume and spin, first in r²SCAN (500 eV) from distorted starts and from the neighbouring charges' structures, and then in HSE06 (450 eV) from the best of those, at the k-point (¼, ¼, ¼), with Γ too for the band edges. Spin–orbit coupling and zero-point motion are left out. Charged cells have Kumagai and Oba's correction, and vertical levels that of Gake et al., both in our own code, with the film's dielectric constants from perturbation theory in r²SCAN, at Γ in one to three of its cells.", "known_error": "In our tests, mostly on vacancies, H and main-group guests in oxides and nitrides, a site's thermodynamic level in HSE06 moved by 0.05 eV in VASP at the same structures (root mean square), by 0.2 in a cell four times as large, and by 0.2 with 60% more starts, which moved a mean of six sites by 0.1. Most hardly moved, and a few by 1 eV or more. Those starts moved HSE06's vertical levels by 0.4 eV, and formation energies in both HSE06 and r²SCAN by 0.2, apart from two sites in Si₃N₄. Where we compared them, HSE06's gaps of such cells lay from about 1.5 eV under measured ones (SiO₂ and AlN) to about 1 over (Nb₂O₅), so whether a level near an edge is in a real film's gap isn't settled.", "check_against_measurements": "In HSE06, eleven vertical levels in amorphous oxides were 0.9 eV from measured absorption, photoemission and detrapping energies (root mean square), which misses our bar of 0.6, though an absorption also has the attraction that these leave out. The error in a change was 1.2 eV, against 2.1 for predicting none. HSE06's thermodynamic levels in two silicate glasses failed against redox potentials in melts: under 80% of pairs were in order, and changes were worse than predicting none. A melt compensates each charge and these cells don't, and the errors follow the defect's charge, by about 1 eV for each unit.", "warnings": ["Some of these results are doubtful; see the notes after them."], "definitions": "A level is the Fermi level at which two relaxed charges are equal in energy, whatever barrier lies between them. A vertical level keeps the atoms of its first charge, and has no attraction between electron and hole. Each method's edges are its own highest filled and lowest empty levels of the same cell with nothing added. They can be tail states, and they and the film's own traps can lie on the miscoordinated atoms that a fast quench leaves. U is the level at which a charge gains an electron less that at which it loses one. It is given only at sites where every carrier is on or beside the defect, and the spin on the Cd changes in both steps with no bond between anions made or broken, so its mean needn't be the difference of the mean levels. A carrier counts as spread if under about half of it lies in a sphere of 15 atoms' volume. So small a cell can't hold a shallow, hydrogen-like state. A state with no unpaired electron is spin-restricted. Each method has its own state of each charge, which is the lowest that it found, except that one with a spread carrier has to be 0.7 eV lower to count, and one with a carrier trapped elsewhere 0.5 eV. Charges that weren't tried can be lower, as the film itself can trap further carriers. A bond is any contact within 0.45 Å of the covalent radii's sum that no third atom bridges at over 80°. Formation energies have the Fermi level at the method's own valence edge, and exchange atoms with hcp Cd and Si. They leave out what the glass itself gained, where undoing the defect shows a gain. If the Cd held all the change, its formal valence would be the charge plus 4. An atom's spin or share is that in its Voronoi cell.", "charges_tried": ["0", "−1", "−2"], "site": "3 of 6", "place_angstrom": [5.73, 7.65, 10.69], "bonds_of_the_Si_that_was_there_in_r2scan": "O at 1.60, O at 1.61, O at 1.61, O at 1.62 Å", "the_host_cells_atoms_by_number_of_bonds_in_r2scan": {"O": {"2": 72}, "Si": {"4": 36}}, "structure_before_relaxing_made_from_the_r2scan_host": {"lattice_angstrom": [[11.573, 0.278, -0.173], [0.278, 11.647, -0.398], [-0.173, -0.398, 12.012]], "positions_angstrom": {"O1": [11.55, 1.8, 0.83], "O2": [6.22, 11.76, 7.34], "O3": [9.06, 4.94, 7.55], "O4": [9.46, 1.67, 4.5], "O5": [2.82, 9.29, 10.07], "O6": [7.83, 0.16, 9.58], "O7": [5.97, 9.45, 3.18], "O8": [5.04, 8.09, 9.3], "O9": [9.36, 8.62, 0.98], "O10": [10.92, 0.62, 6.37], "O11": [7.13, 5.08, 9.16], "O12": [0.29, 8.32, 0.13], "O13": [6.18, 2.17, 6.28], "O14": [11.46, 4.52, 8.47], "O15": [6.84, 6.25, 6.73], "O16": [9.42, 6.23, 2.07], "O17": [9.95, 2.42, 8.13], "O18": [7.97, 3.73, 5.26], "O19": [4.25, 6.67, 6.3], "O20": [4.4, 7.66, 2.12], "O21": [3.64, 11.32, 11.55], "O22": [7.16, 9.54, 8.37], "O23": [1.06, 10.72, 11.32], "O24": [9.03, 8.34, 3.58], "O25": [0.81, 1.28, 8.5], "O26": [10.84, 4.31, 1.14], "O27": [2.21, 3.88, 9.85], "O28": [11.27, 8.5, 5.04], "O29": [9.69, 3.98, 3.41], "O30": [7.28, 8.12, 10.61], "O31": [9.84, 0.25, 11.17], "O32": [7.1, 7.46, 2.0], "O33": [9.38, 9.54, 9.69], "O34": [6.67, 11.41, 4.75], "O35": [1.03, 6.26, 1.43], "O36": [5.77, 2.05, 1.22], "O37": [2.91, 9.65, 0.79], "O38": [0.55, 5.64, 10.83], "O39": [10.62, 11.47, 8.32], "O40": [3.7, 2.53, 2.79], "O41": [3.81, 9.52, 7.5], "O42": [4.88, 0.26, 3.14], "O43": [10.87, 10.9, 0.81], "O44": [11.3, 9.16, 2.58], "O45": [2.97, 0.24, 9.46], "O46": [2.83, 4.79, 7.46], "O47": [3.2, 2.32, 7.94], "O48": [2.83, 7.27, -0.07], "O49": [8.33, 0.5, 6.56], "O50": [5.54, 6.06, 10.92], "O51": [5.14, 8.74, -0.09], "O52": [2.07, 9.24, 5.57], "O53": [10.55, 3.68, 5.95], "O54": [6.18, 2.53, 3.71], "O55": [4.28, 10.4, 4.9], "O56": [2.76, 7.27, 8.41], "O57": [4.34, 1.89, 10.96], "O58": [8.51, 7.28, 8.47], "O59": [1.81, 7.33, 3.75], "O60": [1.57, 6.69, 6.22], "O61": [5.64, 11.17, 9.85], "O62": [9.91, 10.68, 4.3], "O63": [0.06, 3.0, 11.02], "O64": [4.72, 4.18, 9.17], "O65": [2.75, 4.99, 2.92], "O66": [5.87, 7.0, 4.3], "O67": [11.7, 5.56, 3.37], "O68": [1.82, 3.33, 1.11], "O69": [5.49, 4.56, 5.28], "O70": [2.43, 0.01, 6.89], "O71": [6.23, 3.59, 11.29], "O72": [4.28, 4.17, 0.85], "Si73": [10.28, 3.91, 7.55], "Si74": [9.55, 11.15, 9.48], "Si75": [2.54, 10.13, 11.44], "Si76": [1.23, 6.99, 0.02], "Si77": [10.85, 9.31, 1.02], "Si78": [2.36, 0.97, 8.18], "Si79": [3.82, 8.29, 0.74], "Si80": [1.28, 7.89, 5.18], "Si81": [9.57, 0.42, 5.51], "Si82": [10.37, 9.19, 3.91], "Si83": [8.11, 8.6, 9.3], "Si84": [7.85, 5.89, 7.96], "Si85": [3.59, 8.6, 8.82], "Si86": [5.63, 6.13, 5.65], "Si87": [6.75, 11.07, 8.69], "Si88": [8.7, 7.67, 2.13], "Si89": [5.91, 4.7, 10.13], "Si90": [0.65, 4.19, 10.08], "Si91": [2.87, 6.34, 7.09], "Si92": [5.47, 10.8, 3.89], "Si93": [10.89, 1.11, 7.92], "Si94": [5.82, 7.87, 2.92], "Si95": [3.24, 10.19, 6.12], "Si96": [6.72, 0.65, 6.44], "Si97": [4.03, 0.35, 10.66], "Si98": [0.32, 3.05, 0.6], "Si99": [9.45, 3.27, 4.8], "Si100": [10.43, 5.05, 2.49], "Si101": [5.29, 3.13, 0.09], "Si102": [1.47, 5.98, 2.95], "Si103": [3.26, 3.78, 8.63], "Si104": [3.12, 3.77, 1.92], "Si105": [5.14, 1.8, 2.71], "Si106": [6.44, 3.27, 5.12], "Si107": [11.2, 0.36, 0.21], "Cd108": [5.73, 7.65, 10.69]}}, "gap_in_hse06_ev": 7.48, "gap_in_r2scan_ev": 6.37, "levels": [{"charges": "0/−1", "above_valence_edge_in_hse06_ev": 3.67, "below_conduction_edge_in_hse06_ev": 3.8, "above_valence_edge_in_r2scan_ev": 2.6, "notes_on_hse06": ["Here the spin changes on the atoms beside the Cd, and hardly on the Cd itself."]}, {"charges": "−1/−2", "above_valence_edge_in_hse06_ev": 4.13, "below_conduction_edge_in_hse06_ev": 3.35, "above_valence_edge_in_r2scan_ev": 3.34, "notes_on_hse06": ["Here the spin changes on the atoms beside the Cd, and hardly on the Cd itself."]}], "vertical_levels": [{"from_charge": "0", "to_charge": "−1", "above_valence_edge_in_hse06_ev": 7.6, "below_conduction_edge_in_hse06_ev": -0.12, "notes_on_hse06": ["Here it lies within the conduction band."]}, {"from_charge": "−1", "to_charge": "0", "above_valence_edge_in_hse06_ev": 1.03, "below_conduction_edge_in_hse06_ev": 6.45}, {"from_charge": "−1", "to_charge": "−2", "above_valence_edge_in_hse06_ev": 6.29, "below_conduction_edge_in_hse06_ev": 1.19}, {"from_charge": "−2", "to_charge": "−1", "above_valence_edge_in_hse06_ev": 2.2, "below_conduction_edge_in_hse06_ev": 5.28}], "states_in_hse06": [{"charge": "0", "unpaired_electrons": 0, "carriers": "on or beside the defect", "lowest_of_the_charges_tried_at_fermi_levels": "below 3.67 eV", "formation_energy_in_r2scan_ev": 9.03, "bonds_of_the_added_Cd": "O at 2.03, O at 2.03, O at 2.35 Å", "new_bonds_between_anions": ["O37–O51 at 1.44 Å"], "other_minima": [{"uncorrected_energy_over_this_in_hse06_ev": 0.2, "unpaired_electrons": 0}], "unpaired_electrons_tried_in_either_method": [0, 2], "starts": {"HSE06": 3, "r²SCAN": 27}, "largest_force_ev_per_angstrom": 0.025, "relaxed_positions_of_atoms_that_moved_over_0.15_angstrom": {"O1": [11.07, 1.8, 0.56], "O2": [6.74, 11.46, 7.21], "O3": [8.45, 4.35, 8.13], "O4": [9.61, 2.07, 4.3], "O5": [2.39, 9.52, 9.95], "O6": [8.44, -0.17, 9.46], "O7": [5.68, 9.19, 3.16], "O8": [4.88, 9.19, 9.3], "O9": [9.35, 8.82, 1.06], "O10": [11.13, 1.08, 6.1], "O11": [6.66, 5.62, 9.48], "O13": [5.97, 1.81, 6.11], "O14": [11.01, 4.67, 8.67], "O15": [6.73, 6.0, 6.83], "O16": [9.7, 6.52, 2.11], "O17": [10.13, 2.26, 8.24], "O18": [7.69, 3.56, 5.4], "O20": [4.7, 7.01, 1.99], "O21": [4.02, 11.22, 11.19], "O22": [7.48, 9.32, 8.46], "O23": [1.5, 10.99, 12.01], "O24": [9.1, 8.63, 3.64], "O25": [1.03, 1.16, 8.52], "O26": [10.53, 4.14, 1.49], "O27": [1.83, 3.85, 9.83], "O28": [11.34, 8.71, 5.0], "O29": [9.28, 4.61, 3.76], "O30": [8.17, 8.08, 10.66], "O31": [10.8, -0.29, 10.57], "O32": [7.26, 7.45, 2.14], "O33": [10.03, 9.16, 9.03], "O34": [6.91, 11.13, 4.57], "O35": [0.89, 6.18, 1.53], "O37": [3.37, 9.64, 0.6], "O38": [0.38, 5.75, 10.9], "O39": [10.94, 11.26, 7.68], "O40": [3.53, 2.3, 2.71], "O41": [3.25, 9.59, 7.3], "O42": [4.98, 0.14, 3.08], "O43": [10.78, 10.96, 0.57], "O44": [11.4, 9.35, 2.53], "O45": [3.5, 0.26, 9.07], "O46": [2.57, 5.04, 7.59], "O47": [3.18, 2.57, 7.95], "O48": [2.74, 7.05, 0.05], "O49": [8.48, 0.76, 6.23], "O50": [5.07, 6.28, 11.37], "O51": [4.56, 8.93, 0.21], "O52": [2.09, 9.53, 5.04], "O53": [10.15, 3.92, 6.21], "O54": [5.98, 2.56, 3.65], "O55": [4.46, 10.5, 4.99], "O56": [3.07, 7.37, 8.61], "O57": [4.5, 1.89, 10.78], "O58": [8.65, 6.97, 8.3], "O59": [1.81, 7.19, 3.84], "O60": [1.67, 7.22, 6.42], "O61": [6.24, 11.44, 9.76], "O62": [10.17, 11.01, 4.11], "O63": [-0.28, 3.23, 11.22], "O64": [4.33, 4.48, 9.47], "O65": [2.66, 4.82, 2.92], "O66": [5.92, 6.76, 4.35], "O67": [11.7, 5.42, 3.52], "O68": [1.47, 3.14, 1.28], "O69": [5.25, 4.38, 5.42], "O70": [2.53, 0.28, 6.64], "O71": [5.98, 3.84, 11.46], "O72": [3.91, 3.96, 0.74], "Si73": [9.94, 3.81, 7.82], "Si74": [10.18, 10.77, 9.0], "Si75": [2.75, 10.24, 11.34], "Si76": [1.12, 6.96, 0.15], "Si78": [2.57, 1.08, 8.04], "Si79": [4.24, 7.31, 0.47], "Si80": [1.35, 8.09, 5.11], "Si81": [9.79, 0.78, 5.26], "Si82": [10.48, 9.46, 3.87], "Si83": [8.62, 8.34, 9.16], "Si84": [7.62, 5.74, 8.16], "Si85": [3.43, 8.95, 8.79], "Si86": [5.55, 5.95, 5.72], "Si87": [7.27, 10.91, 8.62], "Si88": [8.82, 7.84, 2.24], "Si89": [5.52, 5.01, 10.42], "Si90": [0.33, 4.3, 10.19], "Si91": [2.89, 6.57, 7.23], "Si92": [5.55, 10.65, 3.82], "Si93": [11.15, 1.11, 7.72], "Si94": [5.88, 7.6, 2.97], "Si95": [3.16, 10.38, 5.91], "Si96": [6.89, 0.47, 6.22], "Si97": [4.45, 0.33, 10.36], "Si98": [-0.04, 3.05, 0.72], "Si99": [9.22, 3.53, 4.93], "Si100": [10.33, 5.17, 2.7], "Si101": [5.14, 3.12, 0.06], "Si102": [1.42, 5.86, 3.03], "Si103": [2.99, 3.98, 8.72], "Si104": [2.87, 3.55, 1.93], "Si106": [6.19, 3.09, 5.15], "Si107": [11.38, 0.31, 0.09], "Cd108": [6.18, 8.49, 10.7]}}, {"charge": "−1", "unpaired_electrons": 1, "carriers": "on or beside the defect", "lowest_of_the_charges_tried_at_fermi_levels": "above 3.67 eV and below 4.13 eV", "formation_energy_in_r2scan_ev": 11.63, "correction_included_in_hse06_ev": 0.27, "bonds_of_the_added_Cd": "O at 2.06, O at 2.08, O at 2.13, O at 2.46 Å", "atoms_with_most_spin": [{"atom": "O51", "spin": 0.83, "from_the_added_atom_angstrom": 2.1, "bonds": "Si at 1.77, Cd at 2.13 Å"}, {"atom": "O37", "spin": 0.14, "from_the_added_atom_angstrom": 3.5, "bonds": "Si at 1.61, Si at 1.70 Å"}], "other_minima": [{"uncorrected_energy_over_this_in_hse06_ev": 0.18, "unpaired_electrons": 1}], "unpaired_electrons_tried_in_either_method": [1], "starts": {"HSE06": 4, "r²SCAN": 16}, "largest_force_ev_per_angstrom": 0.009, "relaxed_positions_of_atoms_that_moved_over_0.15_angstrom": {"O1": [11.15, 1.75, 0.48], "O2": [6.76, 11.5, 7.24], "O3": [8.35, 4.37, 8.17], "O4": [9.58, 2.14, 4.33], "O5": [2.42, 9.61, 9.77], "O6": [8.47, -0.2, 9.48], "O7": [5.78, 9.23, 3.33], "O8": [4.94, 9.14, 9.4], "O9": [9.35, 8.81, 1.06], "O10": [11.13, 1.19, 6.1], "O11": [6.57, 5.73, 9.47], "O12": [0.37, 8.37, 0.26], "O13": [5.97, 1.87, 6.17], "O14": [10.91, 4.73, 8.75], "O15": [6.61, 5.98, 6.81], "O16": [9.69, 6.51, 2.1], "O17": [10.11, 2.32, 8.27], "O18": [7.67, 3.64, 5.43], "O19": [4.13, 6.62, 6.21], "O20": [4.59, 7.23, 1.99], "O21": [4.0, 11.23, 11.21], "O22": [7.49, 9.33, 8.43], "O23": [1.54, 10.84, 11.97], "O24": [9.11, 8.66, 3.63], "O25": [1.02, 1.23, 8.55], "O26": [10.5, 4.06, 1.54], "O27": [1.77, 3.84, 9.79], "O28": [11.34, 8.8, 5.01], "O29": [9.27, 4.67, 3.8], "O30": [8.41, 8.07, 10.54], "O31": [10.86, -0.39, 10.53], "O32": [7.25, 7.45, 2.17], "O33": [10.08, 9.16, 8.76], "O34": [6.93, 11.23, 4.59], "O35": [0.87, 6.16, 1.54], "O36": [5.7, 2.19, 1.18], "O37": [3.48, 9.3, 0.21], "O38": [0.42, 5.79, 10.92], "O39": [10.94, 11.34, 7.63], "O40": [3.58, 2.33, 2.75], "O41": [3.5, 9.58, 7.24], "O42": [5.07, 0.17, 3.0], "O43": [10.78, 10.95, 0.53], "O44": [11.38, 9.42, 2.53], "O45": [3.52, 0.3, 9.1], "O46": [2.49, 5.06, 7.56], "O47": [3.17, 2.6, 7.95], "O48": [2.79, 7.02, 0.14], "O49": [8.49, 0.84, 6.27], "O50": [4.92, 6.5, 11.29], "O51": [5.58, 8.95, 0.58], "O52": [2.14, 9.54, 5.06], "O53": [10.1, 4.0, 6.26], "O55": [4.43, 10.72, 4.9], "O56": [3.13, 7.39, 8.56], "O57": [4.55, 1.91, 10.79], "O58": [8.59, 6.97, 8.14], "O59": [1.77, 7.21, 3.85], "O60": [1.61, 7.27, 6.44], "O61": [6.25, 11.45, 9.77], "O62": [10.15, 11.08, 4.14], "O63": [-0.27, 3.28, 11.29], "O64": [4.26, 4.57, 9.45], "O65": [2.66, 4.83, 2.96], "O66": [5.87, 6.74, 4.3], "O67": [11.7, 5.42, 3.52], "O68": [1.44, 3.1, 1.4], "O69": [5.19, 4.37, 5.36], "O70": [2.47, 0.27, 6.71], "O71": [5.85, 4.02, 11.47], "O72": [3.82, 3.94, 0.72], "Si73": [9.87, 3.87, 7.87], "Si74": [10.21, 10.76, 8.93], "Si75": [2.82, 10.11, 11.27], "Si76": [1.2, 6.97, 0.18], "Si78": [2.56, 1.11, 8.08], "Si79": [4.24, 7.81, 0.45], "Si80": [1.34, 8.14, 5.12], "Si81": [9.78, 0.84, 5.28], "Si82": [10.47, 9.52, 3.86], "Si83": [8.69, 8.34, 9.01], "Si84": [7.51, 5.76, 8.14], "Si85": [3.53, 8.96, 8.75], "Si86": [5.48, 5.95, 5.65], "Si87": [7.28, 10.92, 8.64], "Si88": [8.81, 7.85, 2.25], "Si89": [5.37, 5.2, 10.44], "Si90": [0.3, 4.34, 10.23], "Si91": [2.85, 6.59, 7.2], "Si92": [5.6, 10.74, 3.81], "Si93": [11.15, 1.2, 7.72], "Si94": [5.83, 7.66, 2.95], "Si95": [3.21, 10.42, 5.9], "Si96": [6.9, 0.54, 6.26], "Si97": [4.46, 0.34, 10.4], "Si98": [-0.03, 3.02, 0.75], "Si99": [9.2, 3.6, 4.97], "Si100": [10.32, 5.17, 2.7], "Si101": [5.11, 3.21, 0.05], "Si102": [1.41, 5.87, 3.04], "Si103": [2.94, 4.02, 8.71], "Si104": [2.86, 3.56, 1.97], "Si106": [6.18, 3.12, 5.16], "Si107": [11.45, 0.24, 0.03], "Cd108": [6.38, 8.39, 10.7]}}, {"charge": "−2", "unpaired_electrons": 0, "lowest_of_the_charges_tried_at_fermi_levels": "above 4.13 eV", "formation_energy_in_r2scan_ev": 14.97, "correction_included_in_hse06_ev": 1.25, "bonds_of_the_added_Cd": "O at 2.06, O at 2.08, O at 2.13, O at 2.50 Å", "unpaired_electrons_tried_in_either_method": [0], "starts": {"HSE06": 3, "r²SCAN": 11}, "largest_force_ev_per_angstrom": 0.035, "relaxed_positions_of_atoms_that_moved_over_0.15_angstrom": {"O1": [11.23, 1.7, 0.57], "O2": [6.71, 11.64, 7.29], "O3": [8.32, 4.44, 8.09], "O4": [9.58, 2.14, 4.34], "O5": [2.49, 9.55, 9.75], "O6": [8.4, -0.14, 9.55], "O7": [5.82, 9.24, 3.35], "O8": [5.03, 9.08, 9.58], "O9": [9.33, 8.8, 1.15], "O10": [11.11, 1.19, 6.13], "O11": [6.5, 5.72, 9.4], "O12": [0.33, 8.3, 0.31], "O13": [5.95, 1.94, 6.14], "O14": [10.86, 4.73, 8.78], "O15": [6.59, 6.06, 6.71], "O16": [9.82, 6.52, 2.13], "O17": [10.04, 2.35, 8.26], "O18": [7.69, 3.66, 5.42], "O19": [4.1, 6.63, 6.13], "O20": [4.33, 7.08, 2.1], "O21": [3.97, 11.19, 11.28], "O22": [7.42, 9.42, 8.38], "O23": [1.53, 10.72, 11.95], "O24": [9.17, 8.61, 3.71], "O25": [0.95, 1.23, 8.58], "O26": [10.58, 4.05, 1.55], "O27": [1.73, 3.87, 9.78], "O28": [11.39, 8.86, 5.07], "O29": [9.3, 4.64, 3.76], "O30": [8.31, 8.2, 10.57], "O31": [10.81, -0.34, 10.55], "O32": [7.34, 7.28, 2.3], "O33": [9.98, 9.2, 8.8], "O34": [6.94, 11.26, 4.63], "O35": [0.92, 6.14, 1.64], "O36": [5.74, 2.19, 1.16], "O37": [3.48, 9.21, 0.2], "O38": [0.3, 5.7, 11.03], "O39": [10.85, 11.37, 7.66], "O40": [3.62, 2.31, 2.74], "O41": [3.72, 9.58, 7.3], "O42": [5.13, 0.18, 3.0], "O43": [10.76, 10.91, 0.53], "O44": [11.39, 9.44, 2.57], "O45": [3.43, 0.31, 9.19], "O46": [2.51, 5.06, 7.56], "O47": [3.1, 2.58, 7.96], "O48": [2.74, 6.95, 0.06], "O49": [8.47, 0.88, 6.29], "O50": [4.86, 6.46, 11.28], "O51": [5.67, 8.5, 0.99], "O52": [2.22, 9.49, 5.17], "O53": [10.11, 4.01, 6.25], "O55": [4.44, 10.77, 4.91], "O56": [3.29, 7.35, 8.55], "O58": [8.5, 7.04, 8.17], "O59": [1.77, 7.17, 3.96], "O60": [1.6, 7.29, 6.56], "O61": [6.18, 11.51, 9.8], "O62": [10.13, 11.07, 4.18], "O63": [-0.27, 3.16, 11.27], "O64": [4.24, 4.5, 9.46], "O65": [2.67, 4.77, 3.06], "O66": [5.8, 6.83, 4.16], "O67": [11.74, 5.36, 3.59], "O68": [1.52, 3.11, 1.35], "O69": [5.21, 4.43, 5.27], "O70": [2.46, 0.2, 6.79], "O71": [5.88, 4.01, 11.42], "O72": [3.9, 4.01, 0.8], "Si73": [9.82, 3.91, 7.85], "Si74": [10.13, 10.8, 8.98], "Si75": [2.83, 10.01, 11.29], "Si76": [1.17, 6.91, 0.23], "Si78": [2.5, 1.09, 8.13], "Si79": [4.19, 7.7, 0.53], "Si80": [1.37, 8.13, 5.21], "Si81": [9.76, 0.85, 5.3], "Si82": [10.49, 9.52, 3.91], "Si83": [8.56, 8.42, 9.03], "Si84": [7.44, 5.82, 8.07], "Si85": [3.68, 8.91, 8.81], "Si86": [5.47, 6.05, 5.5], "Si87": [7.21, 10.98, 8.67], "Si88": [8.84, 7.79, 2.33], "Si89": [5.35, 5.2, 10.41], "Si90": [0.25, 4.3, 10.25], "Si91": [2.9, 6.58, 7.2], "Si92": [5.63, 10.73, 3.82], "Si93": [11.08, 1.21, 7.75], "Si94": [5.78, 7.75, 2.63], "Si95": [3.31, 10.39, 5.97], "Si96": [6.87, 0.6, 6.28], "Si97": [4.39, 0.36, 10.48], "Si98": [0.03, 2.98, 0.76], "Si99": [9.21, 3.6, 4.95], "Si100": [10.39, 5.15, 2.71], "Si101": [5.13, 3.24, 0.07], "Si102": [1.46, 5.84, 3.12], "Si103": [2.91, 4.01, 8.71], "Si104": [2.91, 3.57, 2.0], "Si106": [6.19, 3.18, 5.12], "Si107": [11.46, 0.19, 0.05], "Cd108": [6.35, 8.46, 11.13]}}], "notes_on_the_results": {"warnings": ["HSE06 often shares a hole between two O in silica, as at five of our six sites of Al there, where spin resonance finds it on one."]}}